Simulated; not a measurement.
{"formula": "Zr6Rh7Al16", "space_group": "Fm-3m", "property": "plasma frequency and Fermi velocity", "method": {"name": "r²SCAN", "program": "The DFT code and BoltzTraP2 26.3.1", "known_error": "In our tests on 28 metals, its plasma frequencies missed the measured ones by 13% in the median and were mostly too high, most of all in the magnets Fe and FeSn, at 1.7 and 2.6 times the measured."}, "notes": ["BoltzTraP2 interpolated the bands from 752 irreducible k-points. The sums over the Fermi surface are at 300 K, without spin–orbit coupling. The plasma frequency is Drude's, unscreened. All electrons are taken to have one mean free path λ, which isn't calculated. Correlations that make electrons heavier are left out.", "These are the figures of the magnetic order that is given, and can change much with that order."], "caution": "The crystal's structure or ground state is in some doubt; see the notes after the results.", "values": {"plasma_frequency_eV": 1.67, "rms_fermi_velocity_1e5_m_per_s": 1.88, "resistivity_times_mean_free_path_1e-16_ohm_m2": 37.7, "spin_polarisation_of_current_percent": -38}, "structure": {"cell": {"a": 12.273}, "sites": [["Zr", "24e", 0.3102, 0, 0], ["Rh", "4a", 0, 0, 0], ["Rh", "24d", 0, 0.25, 0.25], ["Al", "32f", 0.1195, 0.1195, 0.1195], ["Al", "32f", 0.3355, 0.3355, 0.3355]], "relaxed_in": "r²SCAN", "starting_structure": "a calculated one from the Materials Project"}, "ground_state": {"method": "r²SCAN", "program": "dft", "energy_above_hull_meV_per_atom": 0, "magnetic_order": "ferromagnetic", "kind_of_order_is_decided_in_this_method": false}, "notes_on_the_results": {"notes": ["The mean plasma frequency is 0.93 eV for the majority spin and 1.39 eV for the minority spin, which add in squares. In these sums the two spins have 0.23 and 0.25 states per eV and atom, with root-mean-square velocities of 1.51 and 2.16 × 10⁵ m/s. With one relaxation time, the current's spin polarisation is 38%, in favour of the minority spin.", "The remaining notes are on the crystal's structure and ground state.", "The magnetic order is undecided, since a rougher run with opposed spins, which are slight within the atomic spheres, ended near or below parallel spins and wasn't followed up. DFT often gives a metal weak moments that the real one lacks, so this one's may not be real."]}, "run_times": {"this_property": ["r²SCAN single point with band energies, 13 runs (29 atoms, 6×6×6 k-mesh, spin-polarised): from 25 s (bands at 16 k-points) to 2.8 min (bands at 320 k-points) on 16 vCPUs (AMD EPYC), summing to 19 min.", "BoltzTraP2, band interpolation and Boltzmann transport, 6 runs (29 atoms): from 6 s (23 bands, 16 irreducible k-points) to 23 s (24 bands, 752 irreducible k-points) on 4 vCPUs (AMD EPYC), summing to 60 s.", "Together these used 5.0 vCPU-hours."]}}